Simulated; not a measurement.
{"property": "formation energy and charge levels of a defect in a 2D semiconductor or insulator", "host": "monolayer WSe₂ (2H)", "formula": "WSe2", "defect": "an adatom of I", "symbol": "I_ad", "series": ["Adatoms on monolayer WSe₂, with what is put in changing", "Monolayers with I as an adatom, with the host changing"], "method": "Plane-wave PAW DFT in our DFT code, on a free-standing monolayer that repeats only in its plane, with no symmetry and no vibrations. r²SCAN+rVV10 made 76 rough relaxations in a cell of 48 sites at one k-point, from different sites, remade bonds, random moves and net spins, and from the lowest neutral shapes among 120 relaxations in the learned potential PET-MAD and in another. r²SCAN+rVV10 relaxed the lowest few at each charge in the main cell of 108 sites at Γ, and HSE06, which has no dispersion here, relaxed the lowest few of those, and each charge's shape at the next. r²SCAN+rVV10 also tried HSE06's lowest. rev-vdW-DF2 relaxed only r²SCAN+rVV10's lowest, or failing that HSE06's. Each of these three functionals has its own lattice, which is held. Forces were brought under 0.025 eV/Å. The charges from −2 to +2 were tried. The screened hybrid is a single point on HSE06's structure. It is r²SCAN with a share of exact exchange that follows the sheet's calculated screening, from 6% at short range to 100% at long range. Spin–orbit coupling is only in the values that name it, which are single points with any moment along the normal. Each listed charge's lowest state in the main cell was tested by our DFT code's search for lower electronic states. A charged cell is corrected to a lone defect by our own form of the dielectric-slab correction (after Komsa and others, Phys. Rev. X 4, 031044), with r²SCAN+rVV10's static polarisabilities and the far atoms' potentials.", "lab_check_and_known_error": "This kind missed its lab check for levels, sites and ionisation energies, and passed it for the type of doping. The levels were measured by tunnelling in Mo and W dichalcogenides on substrates, while these sheets are free, and are themselves uncertain by 0.1 to 0.35 eV. With spin–orbit shifts added, HSE06's one-electron levels missed 21 measured depths by 0.30 eV on average (14% of the gap, against a mark of 10%), mostly by being shallower, and ordered 87% of clearly different pairs rightly. Its charge transition levels missed 12 by 0.29 eV (15%), the screened hybrid's by 0.27 (14%), and both ordered only 55% rightly. HSE06 had the measured type of doping in 24 of 26 cases, and the site, shape or spin in 10 of 14, some of them measured on thicker crystals, and two hosts' ionisation energies missed by 3% on average. Before doubtful measurements were set aside those were 25 of 29, 10 of 15 and, for three hosts, 6%. No formation energy was checked against a measurement. In r²SCAN+rVV10, and mostly in Mo and W dichalcogenides, a cell about twice as large moved formation energies and levels by 0.02 eV on average (under 1% of the mean energy or gap), though a shallow carrier's can move by 0.2. In that functional VASP repeated 49 formation energies to 0.02 eV on average (0.7% of their mean size), and 99 levels to under 0.01 eV (0.3% of the gap). In 59 cases from across this kind, a search with three times the starts found an HSE06 state that was over 0.1 eV lower (4% of a typical gap) at 10 of 195 charges, by up to 0.85 eV, though at none in a Mo or W dichalcogenide.", "definitions": "A defect counts as named while its guests stay near their sites and no other atom leaves its own by most of a bond. Other defects of the same atoms, such as swaps, weren't searched in full. Charge transition levels are thermodynamic, between the lowest shapes and spins found at each charge, and include the weakly screened energy of charging a sheet in vacuum. Of the band gaps, only the screened hybrid's and G₀W₀'s have that energy too, so a level just beyond another method's edge (a negative depth) can be inside a free sheet's gap. The screened hybrid's depths can be a few tenths of an eV too large, as its gap is mostly wider than G₀W₀'s and lacks spin–orbit coupling. A substrate or a dielectric would narrow the gap, and make donors and acceptors shallower. A carrier spreads over the cell if its mean weight on the outer half of the atoms is over 60% of that on all. A charge that is only such a carrier isn't counted, and a method that doesn't hold a charge has no value for its levels. A defect that is positive at mid-gap acts as a donor, and one that is negative as an acceptor, while a neutral one may still be a deep trap. There two charges are given where a level lies within 0.1 eV, and a neutral defect's spread carrier counts as given up. The screening length is 2π times the in-plane polarisability. One-electron levels are Kohn–Sham eigenvalues above that method's valence band, aligned by the far atoms with no charge correction. They're among the ten bands on either side of the last filled one, less those that spread over the cell. Without spin or spin–orbit coupling each holds two electrons. HSE06's solid reservoirs have r²SCAN+rVV10's cells, which are scaled to its own minimum unless they hold layers, chains or molecules. In a limit that is rich in one of the host's elements, the monolayer sets the other's, and no further compound is considered. A method in which the monolayer is unstable against its elements has no such limits. Heights count from the bent sheet, and nearest atoms are in Å from the defect's middle, with z along the normal. Moments are Hirshfeld's. A small v is a vacancy.", "notes": ["At the charge +2, r²SCAN+rVV10 didn't hold a further hole at the defect.", "At the charge -2, r²SCAN+rVV10 didn't hold a further electron at the defect."], "host_values": {"lattice_constants_Å": {"HSE06": [3.287], "r²SCAN+rVV10": [3.299], "rev-vdW-DF2": [3.304]}, "bonds_in_HSE06_Å": {"W–Se": [2.52]}, "band_gap_eV": {"HSE06": 2.08, "screened hybrid": 2.58, "r²SCAN+rVV10": 1.7, "rev-vdW-DF2": 1.6, "r²SCAN+rVV10 with spin–orbit coupling": 1.41, "G₀W₀ from r²SCAN, on HSE06's structure": 2.35}, "valence_band_from_the_vacuum_eV": {"HSE06": -5.47, "screened hybrid": -5.77, "r²SCAN+rVV10": -5.34, "rev-vdW-DF2": -5.31, "r²SCAN+rVV10 with spin–orbit coupling": -5.09}, "static_screening_length_in_r²SCAN+rVV10_Å": 44.1, "formation_energy_eV_per_formula_unit": {"HSE06": -1.94, "r²SCAN+rVV10": -1.62, "rev-vdW-DF2": -1.48}}, "formation_energy_when_neutral_eV": {"from solid I (Cmce)": {"HSE06": 0.79, "r²SCAN+rVV10": 0.8, "rev-vdW-DF2": 0.79}}, "energy_released_as_the_free_neutral_atom_joins_the_sheet_eV": {"HSE06": 0.34, "r²SCAN+rVV10": 0.65, "rev-vdW-DF2": 0.73}, "charge_with_the_Fermi_level_at_mid_gap": {"HSE06": "0 or -1", "screened hybrid": "0 or -1", "r²SCAN+rVV10": "0 or -1", "rev-vdW-DF2": "0 or -1"}, "charges_stable_within_the_gap": {"HSE06": [0, -1], "screened hybrid": [0, -1]}, "charge_transition_levels": [{"transition": "(+1/0)", "from_the_vacuum_eV": {"HSE06": -5.75, "screened hybrid": -5.79, "r²SCAN+rVV10": -5.71, "rev-vdW-DF2": -5.71, "r²SCAN+rVV10 with spin–orbit coupling": -5.7}, "above_the_valence_band_eV": {"HSE06": -0.27, "screened hybrid": -0.02, "r²SCAN+rVV10": -0.37, "rev-vdW-DF2": -0.39, "r²SCAN+rVV10 with spin–orbit coupling": -0.61}, "below_the_conduction_band_eV": {"HSE06": 2.35, "screened hybrid": 2.6, "r²SCAN+rVV10": 2.07, "rev-vdW-DF2": 1.99, "r²SCAN+rVV10 with spin–orbit coupling": 2.03}}, {"transition": "(0/-1)", "from_the_vacuum_eV": {"HSE06": -4.38, "screened hybrid": -4.42, "r²SCAN+rVV10": -4.45, "rev-vdW-DF2": -4.59, "r²SCAN+rVV10 with spin–orbit coupling": -4.41}, "above_the_valence_band_eV": {"HSE06": 1.09, "screened hybrid": 1.35, "r²SCAN+rVV10": 0.9, "rev-vdW-DF2": 0.73, "r²SCAN+rVV10 with spin–orbit coupling": 0.68}, "below_the_conduction_band_eV": {"HSE06": 0.98, "screened hybrid": 1.23, "r²SCAN+rVV10": 0.81, "rev-vdW-DF2": 0.87, "r²SCAN+rVV10 with spin–orbit coupling": 0.73}}], "agreement_of_the_methods": "HSE06, r²SCAN+rVV10 and rev-vdW-DF2 agree on the sign of the formation energy from the elements, and span 0.01 eV, or 1% of the largest. HSE06, screened hybrid, r²SCAN+rVV10 and rev-vdW-DF2 agree on its charge at mid-gap, though a level lies close to there. From the vacuum, the 4 functionals' (+1/0) levels span 0.08 eV, or 4% of HSE06's gap. From the vacuum, the 4 functionals' (0/-1) levels span 0.21 eV, or 10% of HSE06's gap.", "states": [{"charge": 1, "method": "HSE06", "net_spin_μB": 0, "structure": "One I lies 2.41 Å beyond the sheet's outer plane of atoms, in line with a site of Se along the normal, with 1 Se at 2.54 Å.", "Bader_charges_e": ["I +0.07"], "one_electron_levels_in_the_gap_eV": {"HSE06": ["0.71: empty, 39% on I, 36% on Se, 25% on W"], "r²SCAN+rVV10 with spin–orbit coupling": ["0.09 (×2): empty"]}, "charge_correction_eV": 0.81, "nearest_atoms": ["I 0.00 0.00 4.07", "Se 0.00 0.00 1.53", "Se 1.66 -2.88 1.68", "Se 1.66 2.88 1.68", "Se 3.32 0.00 1.68", "Se -1.66 2.88 1.68", "Se -1.66 -2.88 1.68", "Se -3.32 0.00 1.68"]}, {"charge": 0, "method": "HSE06", "net_spin_μB": 1, "structure": "One I lies 2.98 Å beyond the sheet's outer plane of atoms, in line with a site of Se along the normal, with 1 Se at 3.01 Å.", "largest_moments_μB": ["I 0.66", "Se 0.14"], "Bader_charges_e": ["I -0.20"], "one_electron_levels_in_the_gap_eV": {"HSE06": ["0.84: down, empty, 60% on I, 23% on Se, 17% on W"], "r²SCAN+rVV10 with spin–orbit coupling": ["0.33: empty"]}, "nearest_atoms": ["I 0.00 0.00 4.64", "Se 0.00 -0.01 1.63", "Se -1.65 2.84 1.67", "Se 1.65 2.84 1.67", "Se 3.29 -0.01 1.67", "Se -3.29 -0.01 1.67", "Se 1.65 -2.86 1.67", "Se -1.65 -2.86 1.67"]}, {"charge": -1, "method": "HSE06", "net_spin_μB": 0, "structure": "One I lies 3.02 Å beyond the sheet's outer plane of atoms, in a hollow, with 3 Se at 3.55 Å. No covalent bond's length joins the I to the sheet.", "Bader_charges_e": ["I -0.71"], "one_electron_levels_in_the_gap_eV": {"HSE06": ["0.57 (×2): filled, 91% on I, 6% on Se", "0.69: filled, 72% on I, 16% on Se, 13% on W"], "r²SCAN+rVV10 with spin–orbit coupling": ["0.58 (×2): filled", "0.61 (×2): filled"]}, "charge_correction_eV": 1.07, "nearest_atoms": ["I 0.00 0.00 4.69", "Se -1.64 0.95 1.69", "Se 1.64 0.95 1.69", "Se 0.00 -1.90 1.69", "Se 0.00 3.79 1.67", "Se -3.28 -1.90 1.67", "Se 3.28 -1.90 1.67"]}], "lowest_neutral_shapes_of_the_search": [{"method": "r²SCAN+rVV10, roughly, in the small cell", "above_the_lowest_eV": 0.0, "net_spin_μB": 1, "structure": "One I lies 2.92 Å beyond the sheet's outer plane of atoms, in line with a site of Se along the normal, with 1 Se at 2.97 Å."}, {"method": "r²SCAN+rVV10, roughly, in the small cell", "above_the_lowest_eV": 0.11, "net_spin_μB": 1, "structure": "One I lies 2.94 Å beyond the sheet's outer plane of atoms, in a hollow, with 3 Se at 3.47, 3.50 and 3.53 Å. No covalent bond's length joins the I to the sheet."}], "run_times": ["r²SCAN+rVV10 single point in our DFT code (48 atoms): 18 s on 4 vCPUs (AMD EPYC).", "r²SCAN+rVV10 rough relaxations of the search, up to eight in turn, in our DFT code, 17 runs (49 atoms): 115 to 6,930 s each on 4 vCPUs (AMD EPYC, Intel Xeon).", "relaxations with a learned potential, and not DFT (49 atoms): 5 s on one shared H100.", "relaxations with the learned potential PET-MAD, and not DFT (49 atoms): 92 s on 16 vCPUs (AMD EPYC).", "r²SCAN+rVV10 single point in our DFT code, 5 runs (108 to 109 atoms): 32 to 73 s each on 16 vCPUs (AMD EPYC).", "r²SCAN+rVV10 relaxation in our DFT code, 8 runs (109 atoms): 60 to 4,068 s each on 16 vCPUs (AMD EPYC, Intel Xeon).", "HSE06 single point in our DFT code (108 atoms): 14 s on one H200.", "HSE06 relaxation in our DFT code, 7 runs (109 atoms): 12 to 30 s each on one H200.", "HSE06 search for a lower electronic state in our DFT code, 3 runs (109 atoms): 33 to 48 s each on one H200.", "r²SCAN+rVV10 search for a lower electronic state in our DFT code, 3 runs (109 atoms): 154 to 444 s each on 16 vCPUs (AMD EPYC, Intel Xeon).", "screened hybrid single point in our DFT code (108 atoms): 24 s on one H100.", "screened hybrid single point with a search for a lower electronic state in our DFT code, 3 runs (109 atoms): 41 to 93 s each on one H200.", "rev-vdW-DF2 single point in our DFT code (108 atoms): 27 s on 16 vCPUs (AMD EPYC).", "rev-vdW-DF2 relaxation with a search for a lower electronic state in our DFT code, 3 runs (109 atoms): 59 to 134 s each on 16 vCPUs (AMD EPYC).", "r²SCAN+rVV10 spin–orbit single point in our DFT code (108 atoms): 14 s on one H100.", "r²SCAN+rVV10 spin–orbit single point with a search for a lower electronic state in our DFT code, 3 runs (109 atoms): 18 to 29 s each on one H200."]}